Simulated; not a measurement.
{"formula": "Rb4SrNp3O12", "space_group": "Im-3m", "property": "relaxed structure and formation energy", "method": {"name": "r²SCAN", "program": "dft", "known_error": "On compounds of Pa to Cm in our tests, with or without rVV10, it missed over 50 measured formation enthalpies by 0.07 to 0.08 eV per atom and 147 volumes by 2.2% on average."}, "notes": ["A learned potential took the relaxation's first steps, and DFT finished it. No distortion of lower symmetry was looked for, except any that an order of spins or orbitals brings, so the crystal may be unstable against one.", "The values with spin–orbit coupling rest on a further run, with no atom moved and the spins started along c. All the others leave it out. With Pa to Cm we haven't tested the coupling's effect on the formation energy against measurement, and it can differ much between functionals and between programs.", "The hull is built from a list of measured and predicted phases of these elements, in the same method. Most of those were relaxed by a learned potential and then loosely by DFT, which in a few left the potential's cell as it was.", "In our tests the cohesive energies of Th to Cm missed by up to 1 eV per atom.", "A label such as O1 counts that element's sites, in the structure's order.", "The formation energy is relative to bcc Rb, fcc Sr (ferromagnetic in r²SCAN, unlike the real metal; the moments lower that metal by about 8 meV per Sr atom), α-Np and O₂ molecules.", "Our list of phases has no other structure of this formula, so none was compared.", "A partly filled 5f shell has several states in r²SCAN, and a calculation can end in one that is up to 0.1 eV per atom above the lowest, with another gap and another ranking of the magnetic orders.", "The moments on neptunium are the spins alone, without the orbital moment, which opposes the spin and is usually as large or larger. The real moments on neptunium, and their order, may be quite different, or they may vanish.", "Neptunium has no stable isotope, so this crystal is radioactive.", "With spin–orbit coupling a gap in r²SCAN is usually too narrow, so it needn't be nearer the real one than the gap without.", "r²SCAN can choose the wrong magnetic order, or give one to a crystal that really has none."], "caution": "Some of these results are doubtful; see the notes after them.", "values": {"formation_energy_eV_per_atom": -2.889, "energy_above_hull_meV_per_atom": 0, "cohesive_energy_eV_per_atom": 5.49, "band_gap_eV": 1.72, "density_g_per_cm3": 6.7, "volume_Å3_per_atom": 16.52, "magnetic_order": "antiferromagnetic", "kind_of_order_is_decided_in_this_method": true, "net_moment_μB_per_formula_unit": 0.0, "formation_energy_with_spin_orbit_eV_per_atom": -2.924, "band_gap_with_spin_orbit_eV": 1.19, "dimensions_of_bonding": 3, "is_polar": false, "nearest_neighbours_Å": {"Np–O": 1.91, "Sr–O": 2.45, "Rb–O": 3.08}, "neighbours": {"Rb": "12 O (6 at 3.08 and 6 at 3.09 Å) [RbO₁₂ cuboctahedron]", "Sr": "6 O at 2.45 Å [SrO₆ octahedron]", "Np": "6 O (2 at 1.91 and 4 at 2.18 Å, the nearest two 180° apart) [NpO₆ octahedron, uneven bonds]", "O1": "2 Np at 2.18 Å (180° apart) and 4 Rb at 3.08 Å", "O2": "1 Np at 1.91 Å, 1 Sr at 2.45 Å and 4 Rb at 3.09 Å"}, "shortest_distances_of_other_pairs_Å": {"Rb–Sr": 3.77, "Rb–Np": 3.77}, "lowest_mixture_of_other_formulas": [{"formula": "Rb2NpO4", "space_group": "I4/mmm", "share_of_atoms": 0.7, "formation_energy_eV_per_atom": -2.708, "structure_is_from": "the Materials Project"}, {"formula": "SrNpO4", "space_group": "Pbcm", "share_of_atoms": 0.3, "formation_energy_eV_per_atom": -3.276, "structure_is_by_analogy": true}], "energy_above_that_mixture_meV_per_atom": -11}, "structure": {"cell": {"a": 8.711}, "sites": [["Rb", "8c", 0.25, 0.25, 0.25], ["Sr", "2a", 0, 0, 0], ["Np", "6b", 0, 0.5, 0.5], ["O", "12d", 0.25, 0, 0.5], ["O", "12e", 0.2811, 0, 0]], "relaxed_in": "r²SCAN", "before_relaxation": {"source": "a calculated one from the Alexandria database", "space_group": "Im-3m", "cell": {"a": 8.796}, "sites": [["Rb", "8c", 0.25, 0.25, 0.25], ["Sr", "2a", 0, 0, 0], ["Np", "6b", 0, 0.5, 0.5], ["O", "12d", 0.25, 0, 0.5], ["O", "12e", 0.2808, 0, 0]]}}, "notes_on_the_results": {"notes": ["Through its 6 O, Sr shares corners with 6 Np. Through its 6 O, Np shares corners with 2 Sr and 4 Np (Np–O–Np 180°). That count leaves out Rb.", "The relaxed crystal is itself among the listed phases, one from Alexandria.", "Whether the band gap is direct is left open, since the calculated cell, of 40 atoms, is nearly 8 copies of a smaller one, whose bands it folds together. r²SCAN puts the filled 5f levels of neptunium too high and the empty ones too low, so the real gap may be much wider than r²SCAN's, as it was by 1.5 to 2 eV in our tests of three dioxides.", "Its band edges weren't searched for again with spin–orbit coupling, so its gap with that may be too wide."]}, "run_times": {"relaxation_and_ground_state": ["The learned potential PET-OMat, first guess at the structure, which DFT may not use (20 atoms): 8 s on 4 vCPUs (AMD EPYC).", "r²SCAN single point, 9 runs: from 12 s (20 atoms, 3×3×3 k-mesh, light settings) to 88 s (20 atoms, 108 k-points, spin-polarised) on 4 vCPUs (Intel Xeon), summing to 6.9 min.", "r²SCAN single point, 5 runs (spin-polarised): from 16 s (20 atoms, 3×3×3 k-mesh) to 32 s (40 atoms, 16 k-points, light settings) on 16 vCPUs (AMD EPYC), summing to 1.8 min.", "r²SCAN relaxation (20 atoms, 3×3×3 k-mesh, spin-polarised, 4 steps): 94 s on 4 vCPUs (Intel Xeon).", "r²SCAN single point with band energies, 3 runs (40 atoms, spin-polarised): from 28 s (3×3×3 k-mesh, bands at 9 k-points) to 62 s (54 k-points, bands at 27 k-points) on 16 vCPUs, summing to 2.0 min.", "r²SCAN+SOC single point with band energies (40 atoms, 3×3×3 k-mesh, bands at 9 k-points): 4.4 min on 16 vCPUs (AMD EPYC).", "Together these used 2.8 vCPU-hours."]}}